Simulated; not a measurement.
{"formula": "Ag4Zn3", "space_group": "P6/mmm", "property": "plasma frequency and Fermi velocity", "method": {"name": "r²SCAN", "program": "The DFT code and BoltzTraP2 26.3.1", "known_error": "In our tests on 28 metals, its plasma frequencies missed the measured ones by 13% in the median and were mostly too high, most of all in the magnets Fe and FeSn, at 1.7 and 2.6 times the measured."}, "notes": ["BoltzTraP2 interpolated the bands from 147 irreducible k-points. The sums over the Fermi surface are at 300 K, without spin–orbit coupling. The plasma frequency is Drude's, unscreened. All electrons are taken to have one mean free path λ, which isn't calculated. Correlations that make electrons heavier are left out."], "caution": "The crystal's structure or ground state is in some doubt; see the notes after the results.", "values": {"plasma_frequency_eV": 7.9, "rms_fermi_velocity_1e5_m_per_s": 10.7, "resistivity_times_mean_free_path_1e-16_ohm_m2": 8.83, "lowest_plasma_frequency_eV": 7.42, "highest_plasma_frequency_eV": 8.14, "resistivity_times_mean_free_path_along_best_axis_1e-16_ohm_m2": 8.34, "resistivity_times_mean_free_path_along_worst_axis_1e-16_ohm_m2": 10.0}, "structure": {"cell": {"a": 4.951, "c": 5.304}, "sites": [["Ag", "2c", "1/3", "2/3", 0], ["Ag", "2e", 0, 0, 0.2454], ["Zn", "3g", 0.5, 0, 0.5]], "relaxed_in": "r²SCAN", "starting_structure": "a calculated one from the Alexandria database"}, "ground_state": {"method": "r²SCAN", "program": "dft", "energy_above_hull_meV_per_atom": 52, "magnetic_order": "none"}, "notes_on_the_results": {"notes": ["The plasma frequency is 8.14 eV in the ab plane and 7.42 along c, with a root mean square of 7.90. On their own k-mesh, these sums have 0.34 states per eV and atom at the Fermi level.", "The resistivity times λ is 8.34 × 10⁻¹⁶ Ω m² in the ab plane and 10.0 along c, with a harmonic mean of 8.83.", "The remaining notes are on the crystal's structure and ground state.", "Another structure of this formula, one from Alexandria in space group I4/mmm, lies 28 meV per atom below the crystal."]}, "run_times": {"this_property": ["r²SCAN single point with band energies, 2 runs (7 atoms, 8×8×8 k-mesh): 13 s (bands at 147 k-points) and 25 s (bands at 70 k-points) on 4 vCPUs.", "r²SCAN single point with band energies (7 atoms, 8×8×8 k-mesh, bands at 320 k-points): 9 s on 16 vCPUs (AMD EPYC).", "BoltzTraP2, band interpolation and Boltzmann transport, 2 runs (7 atoms, 3 bands): 7 s (70 irreducible k-points) and 7 s (147 irreducible k-points) on 4 vCPUs (AMD EPYC).", "Together these used 5.9 vCPU-minutes."]}}